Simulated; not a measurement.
{"formula": "PrOBr", "space_group": "P4/nmm", "property": "relaxed structure and formation energy", "method": {"name": "r²SCAN", "program": "our DFT code", "known_error": "On layered and molecular crystals in our tests, it missed measured formation enthalpies by 0.09 eV per atom on average, and without dispersion forces made volumes 4% too large. Its competing phases and elements may have used any of our builds. Put on one zero, their energies agreed within 0.13 meV per atom in nine of ten, but about one magnetic run in fifty ended in another state."}, "notes": ["The hull is built from a list of measured and predicted phases of these elements, in the same method. Most of those were relaxed by a learned potential and then loosely by DFT, which in a few left the potential's cell as it was.", "The formation energy is relative to double hcp Pr, O₂ molecules and solid Br₂.", "Pr is calculated as trivalent, with its 4f electrons held in the core, so their moment and levels are left out. Its PAW file is pslibrary's, regenerated with an added f projector that was set by agreement with VASP.", "Holding 4f in the core leaves false steps in formation energy from one lanthanide to the next. In our tests against measurement, and relative to La₂O₃, the sesquioxides in plain r²SCAN are bound too weakly by 0.4 eV for each Pr, 0.25 for Nd and 0.1 for Sm, and too strongly by up to 0.1 for Tb to Er and 0.2 for Tm. Gd's and Lu's, with 4f in the valence, are 0.15 and 0.2 too weak on that scale. The steps are smaller in alloys. The energy above the hull mostly cancels these steps. A frozen 4f shell overstates the lanthanides' contraction. In our r²SCAN tests against measured cells, insulators' volumes were typically 2% too large with Pr or Nd and 1 to 2% too small with Dy to Tm, against 0.5% too large with Y, La or Lu. Pr's filled 4f level can really lie above the anions' bands, and narrow the gap greatly. Pr₂O₃'s measured optical gap is 3.9 eV (quoted by Boust et al., arXiv:2110.00400), while in our test HSE06 gave 5.3 with Pr's 4f shell frozen.", "The gap in r²SCAN is usually too narrow, unless a real 4f level lies inside it."], "caution": "Some of these results are doubtful; see the notes after them.", "values": {"formation_energy_eV_per_atom": -3.142, "energy_above_hull_meV_per_atom": 0, "band_gap_eV": 4.99, "gap_is_direct": true, "least_direct_gap_eV": 4.99, "density_g_per_cm3": 6.06, "volume_Å3_per_atom": 21.62, "magnetic_order_without_4f_moments": "none", "dimensions_of_bonding": 2, "is_polar": false, "nearest_neighbours_Å": {"Pr–O": 2.37, "Pr–Br": 3.28}, "neighbours": {"Pr": "4 O at 2.37 Å, 5 Br (4 at 3.28 and 1 at 3.81 Å) and 4 Pr at 3.76 Å [1 more Br at 3.95 Å]", "O": "4 Pr at 2.37 Å", "Br": "5 Pr (4 at 3.28 and 1 at 3.81 Å)"}, "lowest_mixture_of_other_formulas": [{"formula": "Pr3O4Br", "space_group": "Cmcm", "share_of_atoms": 0.667, "formation_energy_eV_per_atom": -3.408, "structure_is_by_analogy": true}, {"formula": "PrBr3", "space_group": "P6_3/m", "share_of_atoms": 0.333, "formation_energy_eV_per_atom": -2.188, "structure_is_from": "the Materials Project"}], "energy_above_that_mixture_meV_per_atom": -141}, "measured": ["Measured at an unlisted temperature: a = 4.067 Å and c = 7.467 Å (Talmon-Gros et al., Acta Crystallographica E, 2011; COD 2232654). The relaxed volume is 5.0% larger. In the measured cell, the relaxed fractional coordinates put every atom within 0.04 Å of its measured place.", "Measured: volume 20.59 Å³/atom (293 K, diffraction)."], "structure": {"origin_choice": 2, "cell": {"a": 4.088, "c": 7.762}, "sites": [["Pr", "2c", 0.25, 0.25, 0.1546], ["O", "2a", 0.75, 0.25, 0], ["Br", "2c", 0.25, 0.25, 0.6455]], "relaxed_in": "r²SCAN", "before_relaxation": {"source": "a measured one from the Crystallography Open Database", "space_group": "P4/nmm", "origin_choice": 2, "cell": {"a": 4.067, "c": 7.467}, "sites": [["Pr", "2c", 0.25, 0.25, 0.1576], ["O", "2a", 0.75, 0.25, 0], ["Br", "2c", 0.25, 0.25, 0.6409]]}}, "notes_on_the_results": {"notes": ["DFT reaches this structure both by itself and after a learned potential has taken the relaxation's first steps. No distortion of lower symmetry was looked for, except any that an order of spins or orbitals brings, so the crystal may be unstable against one.", "Its volume ends 5% larger than in the measured structure from which it began, which is beyond the usual error.", "Through its 4 O and 5 Br, Pr shares faces with 4 Pr, edges with 8 Pr, and corners with 4 Pr.", "The strongest bonds, judged by their lengths, form layers, and the shortest contact between those is Br–Br at 3.67 Å. The longer bonds between the layers, of which the shortest is Pr–Br at 3.81 Å, would make it count as three-dimensional if all were about 0.1 Å shorter, so calling it layered says little about how firmly the layers hold.", "Learned potentials relaxed some other structures of this formula and put them higher, and DFT didn't calculate them. The nearest is in space group R-3m, and is estimated to lie about 65 meV per atom higher.", "The relaxed crystal is itself among the listed phases, one from the Materials Project, and the Materials Project or the COD lists a sample in its space group.", "No moments survive from a start with parallel spins.", "The band gap is direct, at Γ."]}, "run_times": {"relaxation_and_ground_state": ["Our DFT code, r²SCAN single point, 2 runs (6 atoms, 64 k-points, spin-polarised): 7 to 12 s each on 4 vCPUs.", "Our DFT code, r²SCAN relaxation, 4 runs (6 atoms): from 7 s (64 k-points, 2 steps) to 11 s (64 k-points, 9 steps) on 4 vCPUs (AMD EPYC), summing to 34 s.", "Our DFT code, r²SCAN single point with band energies, 2 runs (6 atoms, 64 k-points): 6 s (bands at 17 k-points) and 7 s (bands at 63 k-points) on 4 vCPUs (AMD EPYC).", "Together these used 4.4 vCPU-minutes."]}}